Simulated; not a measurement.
{"formula": "SrCaAg4In2", "space_group": "R-3m", "property": "relaxed structure and formation energy", "method": {"name": "r²SCAN", "program": "dft", "known_error": "On alloys and other crystals with few anions or none in our tests, it missed measured formation enthalpies by 0.05 eV per atom and volumes by 1.5% on average. Its competing phases and elements may have used any of our builds. Put on one zero, their energies agreed within 0.13 meV per atom in nine of ten, but about one magnetic run in fifty ended in another state."}, "notes": ["A learned potential took the relaxation's first steps, and DFT finished it. No distortion of lower symmetry was looked for, except any that an order of spins or orbitals brings, so the crystal may be unstable against one.", "The hull is built from a list of measured and predicted phases of these elements, in the same method. Most of those were relaxed by a learned potential and then loosely by DFT, which in a few left the potential's cell as it was.", "In our tests the cohesive energies of 22 transition metals missed by 0.4 eV per atom on average, and a compound carries its elements' errors in proportion.", "The states at the Fermi level are averaged over about 0.1 eV.", "A label such as Ag1 counts that element's sites, in the structure's order.", "The formation energy is relative to fcc Sr (ferromagnetic in r²SCAN, unlike the real metal; the moments lower that metal by about 8 meV per Sr atom), fcc Ca, fcc Ag and tetragonal In.", "Our list of phases has no other structure of this formula, so none was compared."], "structure": {"cell": {"a": 4.826, "c": 28.727}, "sites": [["Sr", "3a", 0, 0, 0], ["Ca", "3b", 0, 0, 0.5], ["Ag", "6c", 0, 0, 0.1117], ["Ag", "6c", 0, 0, 0.3979], ["In", "6c", 0, 0, 0.2443]], "relaxed_in": "r²SCAN", "before_relaxation": {"source": "a calculated one from the Alexandria database", "space_group": "R-3m", "cell": {"a": 4.96, "c": 26.721}, "sites": [["Sr", "3a", 0, 0, 0], ["Ca", "3b", 0, 0, 0.5], ["Ag", "6c", 0, 0, 0.1219], ["Ag", "6c", 0, 0, 0.3899], ["In", "6c", 0, 0, 0.2453]]}}, "values": {"formation_energy_eV_per_atom": -0.294, "energy_above_hull_meV_per_atom": 63, "cohesive_energy_eV_per_atom": 2.81, "band_gap_eV": 0.0, "states_at_fermi_level_per_eV_per_atom": 0.41, "unenhanced_sommerfeld_coefficient_mJ_per_K2_per_mol_of_atoms": 0.96, "density_g_per_cm3": 6.78, "volume_Å3_per_atom": 24.14, "magnetic_order": "none", "dimensions_of_bonding": 3, "is_polar": false, "nearest_neighbours_Å": {"Ag–In": 2.86, "Ca–Ag": 2.93, "Sr–Ag": 3.21}, "neighbours": {"Sr": "8 Ag (2 at 3.21 and 6 at 3.35 Å) and 6 In at 3.78 Å", "Ca": "8 Ag (2 at 2.93 and 6 at 3.20 Å) and 6 In at 3.57 Å", "Ag1": "3 In at 2.86 Å, 3 Ag at 3.10 Å, 3 Ca at 3.20 Å and 1 Sr at 3.21 Å", "Ag2": "3 In at 2.87 Å, 1 Ca at 2.93 Å, 3 Ag at 3.10 Å and 3 Sr at 3.35 Å", "In": "6 Ag (3 at 2.86 and 3 at 2.87 Å), 3 Ca at 3.57 Å and 3 Sr at 3.78 Å"}, "lowest_mixture_of_other_formulas": [{"formula": "Ca2Ag7", "space_group": "Cmcm", "share_of_atoms": 0.375, "formation_energy_eV_per_atom": -0.218, "structure_is_from": "the Materials Project"}, {"formula": "SrAg5", "space_group": "P6/mmm", "share_of_atoms": 0.25, "formation_energy_eV_per_atom": -0.181, "structure_is_from": "the Materials Project"}, {"formula": "SrIn2", "space_group": "P6_3/mmc", "share_of_atoms": 0.25, "formation_energy_eV_per_atom": -0.621, "structure_is_from": "the Materials Project"}, {"formula": "CaIn2", "space_group": "P6_3/mmc", "share_of_atoms": 0.125, "formation_energy_eV_per_atom": -0.594, "structure_is_from": "the Materials Project"}], "energy_above_that_mixture_meV_per_atom": 63}, "notes_on_the_results": {"notes": ["No lower state came from starting with parallel spins."]}, "run_times": {"relaxation_and_ground_state": ["The learned potential PET-MAD, first guess at the structure, which DFT may not use (8 atoms): 10 s on 4 vCPUs (AMD EPYC).", "r²SCAN single point, 5 runs (8 atoms): from 9 s (50 k-points, spin-polarised) to 16 s (242 k-points, spin-polarised, light settings) on 4 vCPUs (AMD EPYC), summing to 64 s.", "r²SCAN relaxation, 2 runs (8 atoms): 10 s (242 k-points, 7 steps) and 14 s (500 k-points, 5 steps) on 16 vCPUs (AMD EPYC).", "r²SCAN single point with band energies (8 atoms, 256 k-points, bands at 150 k-points): 12 s on 16 vCPUs (AMD EPYC).", "Together these used 15 vCPU-minutes."]}}